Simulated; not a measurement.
{"formula": "Bi2CuIrO8", "space_group": "Cmmm", "property": "Mössbauer parameters", "of": {"nucleus": "193Ir"}, "method": {"name": "r²SCAN", "program": "dft", "known_error": "These runs use the DFT code's usual PAW data, as the ground state did."}, "notes": ["The hyperfine field rests on the calculated magnetic order, leaves out its orbital and dipolar parts, which can be as large, and isn't given as a value. It has hardly been tested at this nucleus, and may be several times off.", "Spin–orbit coupling is left out, which can move the gradients at and beside Bi and Ir. In our tests it moved some heavy elements' by next to nothing, and Bi's in Bi₂Se₃ by over half.", "The gradients are those of the magnetic state, whose order, uneven filling of the orbitals or slight distortion can give a site a gradient or an asymmetry that the structure's symmetry forbids.", "The gradient at Ir depends on how its open d shell is filled, which spin–orbit coupling, left out here, can change. In our tests on four salts of Fe with nearly degenerate d orbitals, the splittings were mostly 1.6 to 3 times too large.", "The remaining notes are on the crystal's structure and ground state.", "The magnetic orders were compared without spin–orbit coupling, which is strong on Ir, and can change which is lowest.", "r²SCAN+U can choose the wrong magnetic order, or give one to a crystal that really has none."], "caution": "The crystal's structure or ground state is in some doubt; see the notes after the results.", "values": {"sites": {"Ir": {"isomer_shift_mm_per_s": -0.16, "quadrupole_splitting_mm_per_s": -2.53, "Vzz_1e21_V_per_m2": -15.6, "asymmetry": 0.58, "Vzz_axis": "along c", "contact_hyperfine_field_T": null}}}, "structure": {"cell": {"a": 6.562, "b": 6.659, "c": 6.803}, "sites": [["Bi", "4k", 0, 0, 0.2449], ["Cu", "2b", 0.5, 0, 0], ["Ir", "2c", 0.5, 0, 0.5], ["O", "4g", 0.2065, 0, 0], ["O", "4h", 0.2087, 0, 0.5], ["O", "8n", 0, 0.3187, 0.2687]], "relaxed_in": "r²SCAN+U (U = 3 eV on Cu)", "starting_structure": "a calculated one from the Alexandria database"}, "ground_state": {"method": "r²SCAN+U", "program": "dft", "energy_above_hull_meV_per_atom": 68, "magnetic_order": "ferromagnetic", "kind_of_order_is_decided_in_this_method": false}, "notes_on_the_results": {"notes": ["The parameters are for atoms at rest. Velocities are for the γ ray of 73 keV. They are calculated without the U, on the structure and in the magnetic order that r²SCAN+U gave. The splitting has the sign of eQVzz, for the ground level's tabulated quadrupole moment Q of +751 mb (Stone, IAEA, INDC(NDS)-0833, 2021).", "At Ir the calculation gives a contact hyperfine field of −48.6 T, counted as positive along the crystal's net spin moment.", "By Löwdin's projections in the DFT code, Ir's d orbitals hold 6.75 electrons, and dxy + dx²−y² − (dxz + dyz)/2 − dz² is −0.11, with z along the axis of Vzz. These counts move charge from anions to cations, so they compare only between sites with like neighbours, and to about 0.03 electron. A positive imbalance makes Vzz more positive, but uneven p orbitals, which aren't counted, often outweigh it.", "The isomer shift is against Ir metal, from the density at the nucleus by a straight line that is fitted to the measured shifts of 7 sites. So few sites make the known error itself unsure, and five of them are complex ions, which we calculated in salts of our own choice.", "The remaining notes are on the crystal's structure and ground state.", "The crystal's relaxation began in space group P-1 with 12 atoms in the primitive cell, and ended within 0.03 Å of the higher symmetry of space group Cmmm.", "The magnetic order is undecided, since the lowest states are too close to rank with confidence.", "The electrons with a U may settle in several states, and this is the lowest that a search found in this cell.", "The crystal comes out as a metal with its U, which suits insulators: a U favours moments, and an order of charges or orbitals that would open a gap can be missed."]}, "run_times": {"this_property": ["r²SCAN single point with electric field gradients (12 atoms, 1,200 k-points, spin-polarised): 39 s on 16 vCPUs (Intel Xeon).", "r²SCAN single point with electric field gradients on a coarser k-mesh as a check (12 atoms, 640 k-points, spin-polarised): 92 s on 4 vCPUs (Intel Xeon).", "r²SCAN single point (12 atoms, 72 k-points, spin-polarised): 27 s on 4 vCPUs (AMD EPYC).", "r²SCAN single point, 2 runs (12 atoms, 640 k-points, spin-polarised): 32 to 48 s each on 16 vCPUs (AMD EPYC).", "Together these used 40 vCPU-minutes."]}}